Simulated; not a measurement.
{"formula": "C26H26BrN3O3", "space_group": "P1", "property": "orbital make-up of the electronic states", "method": {"name": "r²SCAN+rVV10, with Löwdin's projections of the states", "program": "our DFT code", "known_error": "In our tests on 61 crystals, our DFT code and VASP agreed within 0.05 eV on a centre and 1 point on a share nine times in ten, but another choice of orbitals often changes a share by 10 to 60% of itself, and typically moves a centre by 0.1 eV, or by 0.3 for an early metal's d and 0.7 for a metal's p."}, "notes": ["Our DFT code projects the states on free atoms' orbitals, made orthogonal by Löwdin's method, and our own script averages over energy, so counts and shares are approximate.", "A shell's centre is the mean energy of the middle 80% of its filled states, over all its element's atoms, and its marks are the means around their 10% and 90% points. Its count includes its share of the bonds, so a formally empty shell has one too.", "What a shell has below the lowest energy that is counted, as in the 2s bands of N, O and F, is left out, so its count can be short.", "Energies are from the valence-band top, and states are counted down to −12 eV. A shell may have gaps between its marks, so its centre is a mean and needn't be a level. Weight in a distant band can pull a mark far out, and the centre too.", "The shares of the highest filled and the lowest empty state are means over any states that are degenerate with them. Those within 0.3 eV can differ, since a flatter band nearby can outweigh that state.", "The rest of the states lies in shells that aren't named, such as most elements' outer s, or in no orbital, as between the atoms.", "These states are calculated without spin–orbit coupling, which would split Br 4p.", "The remaining notes are on the crystal's structure and ground state.", "In a crystal of molecules, the gap in r²SCAN+rVV10 was typically 35 to 45% narrower than by G₀W₀ in our tests."], "values": {"filled_shells": {"C 2p": {"electrons_per_atom": 2.7, "centre_eV": -4.76, "lower_mark_eV": -9.1, "upper_mark_eV": -1.5}, "H 1s": {"electrons_per_atom": 0.7, "centre_eV": -5.03, "lower_mark_eV": -9.5, "upper_mark_eV": -2.6}, "O 2p": {"electrons_per_atom": 4.4, "centre_eV": -3.78, "lower_mark_eV": -7.9, "upper_mark_eV": -0.9}, "N 2p": {"electrons_per_atom": 3.5, "centre_eV": -3.68, "lower_mark_eV": -7.8, "upper_mark_eV": -0.9}, "Br 4p": {"electrons_per_atom": 5.0, "centre_eV": -2.17, "lower_mark_eV": -5.3, "upper_mark_eV": -0.7}}, "shares_within_0.3_eV_of_the_valence_band_top_percent": {"C 2p": 66, "O 2p": 21, "H 1s": 5, "Br 4p": 5, "N 2p": 3, "the rest": 1}, "shares_within_0.3_eV_of_the_conduction_band_bottom_percent": {"C 2p": 78, "N 2p": 17, "H 1s": 1, "the rest": 3}, "shares_of_the_highest_filled_state_percent": {"C 2p": 67, "O 2p": 21, "Br 4p": 5, "H 1s": 4, "N 2p": 2, "the rest": 1}, "shares_of_the_lowest_empty_state_percent": {"C 2p": 78, "N 2p": 17, "H 1s": 1, "the rest": 3}}, "structure": {"cell": {"a": 5.307, "b": 10.571, "c": 10.847, "alpha": 73.38, "beta": 88.08, "gamma": 78.44}, "sites": [["C", "1a", 0, 0, 0], ["C", "1a", 0.0002, 0.1748, 0.3035], ["C", "1a", 0.0536, 0.5544, 0.5782], ["C", "1a", 0.0774, 0.6053, 0.1637], ["C", "1a", 0.173, 0.043, 0.5273], ["C", "1a", 0.2314, 0.1283, 0.3952], ["C", "1a", 0.3439, 0.6952, 0.8329], ["C", "1a", 0.3397, 0.2478, 0.4054], ["C", "1a", 0.406, 0.5555, 0.8844], ["C", "1a", 0.4286, 0.9401, 0.3117], ["C", "1a", 0.4668, 0.7785, 0.8764], ["C", "1a", 0.5182, 0.2772, 0.0153], ["C", "1a", 0.5913, 0.5, 0.983], ["C", "1a", 0.6536, 0.5372, 0.4294], ["C", "1a", 0.6611, 0.7231, 0.9733], ["C", "1a", 0.7077, 0.7495, 0.2576], ["C", "1a", 0.7229, 0.5823, 0.0272], ["C", "1a", 0.7228, 0.4385, 0.5457], ["C", "1a", 0.7351, 1.0055, 0.8277], ["C", "1a", 0.7813, 0.6442, 0.386], ["C", "1a", 0.8004, 0.8059, 0.0221], ["C", "1a", 0.8348, 0.9319, 0.9535], ["C", "1a", 0.9177, 0.5138, 0.1338], ["C", "1a", 0.9209, 0.7451, 0.155], ["C", "1a", 0.9247, 0.4482, 0.6183], ["C", "1a", 0.9805, 0.6522, 0.4625], ["H", "1a", 0.0415, 0.4282, 0.111], ["H", "1a", 0.0528, 0.806, 0.1718], ["H", "1a", 0.0578, 0.2115, 0.2044], ["H", "1a", 0.0841, 0.7339, 0.4307], ["H", "1a", 0.0308, 0.1045, 0.5724], ["H", "1a", 0.0937, 0.9578, 0.5202], ["H", "1a", 0.1648, 0.5604, 0.2599], ["H", "1a", 0.2131, 0.5598, 0.6349], ["H", "1a", 0.2334, 0.6175, 0.0959], ["H", "1a", 0.1936, 0.7392, 0.759], ["H", "1a", 0.1951, 0.3137, 0.4449], ["H", "1a", 0.3055, 0.4914, 0.8509], ["H", "1a", 0.3108, 0.3089, 0.0235], ["H", "1a", 0.3922, 0.3048, 0.3103], ["H", "1a", 0.3468, 1.0073, 0.5885], ["H", "1a", 0.4072, 0.8863, 0.8378], ["H", "1a", 0.5096, 0.2129, 0.4691], ["H", "1a", 0.4958, 0.5302, 0.3723], ["H", "1a", 0.5597, 0.2703, 0.9178], ["H", "1a", 0.5298, 0.7335, 0.2219], ["H", "1a", 0.5838, 0.1801, 0.0853], ["H", "1a", 0.6224, 0.3557, 0.5791], ["H", "1a", 0.8139, 0.921, 0.2856], ["H", "1a", 0.8157, 0.4681, 0.2194], ["H", "1a", 0.8695, 0.2569, 0.3286], ["H", "1a", 0.8945, 0.0955, 0.3099], ["O", "1a", 0.2343, 0.8929, 0.3185], ["O", "1a", 0.4494, 0.0519, 0.3412], ["O", "1a", 0.655, 0.3676, 0.0467], ["N", "1a", 0.1414, 0.058, 0.0285], ["N", "1a", 0.6576, 0.8856, 0.2696], ["N", "1a", 0.6609, 0.0736, 0.7266], ["Br", "1a", 0.0334, 0.3117, 0.7736]], "relaxed_in": "r²SCAN+rVV10", "starting_structure": "a measured one from the Crystallography Open Database"}, "ground_state": {"method": "r²SCAN+rVV10", "program": "our DFT code", "energy_above_hull_meV_per_atom": 225, "magnetic_order": "none"}, "run_times": {"this_property": ["Our DFT code, r²SCAN+rVV10 single point with density of states (59 atoms, 45 k-points, 396-point k-mesh for the density of states): 5.3 min on 16 vCPUs (AMD EPYC)."]}}